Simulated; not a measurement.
{"formula": "Cu2Al2SeS3", "space_group": "C2", "property": "point defect", "of": {"defect": "Se on S's site", "site": ["S", "4c", 0.2501, 0.2652, 0.7413]}, "method": {"name": "HSE06 supercell at one k-point, with the atoms held where r²SCAN left them after a search in PBEsol, and corrected for its size", "program": "VASP 6.6.1, with our DFT code for the band gap and the permittivities, and pydefect 0.10.1 for the correction", "known_error": "This sort of defect wasn't checked systematically, but donors' levels deeper than 0.1 eV were 0.3 eV from measured ones on average, and anion vacancies' 0.5 eV."}, "notes": ["VASP then ran HSE06 on one of the defect's structures and on the perfect cell, with the atoms held. Those are the states that were stable in r²SCAN or might become so, and the hybrid hasn't tested any other charge. The valence-band top is the perfect cell's highest level, moved by r²SCAN's step from its k-point to the true top, and the gap of 2.8 eV is HSE06's by our DFT code.", "An electron that might trap itself beside it wasn't sought. Only the nearest neighbours are listed, so longer bonds may be left out.", "The remaining notes are on the crystal's structure and ground state.", "r²SCAN puts Cu's and Ag's filled d levels too high, so such a compound's gap is typically 0.6 to 1.1 eV too narrow, and can close."], "caution": "Some of these results are doubtful; see the notes after them.", "structure": {"cell": {"a": 11.871, "b": 5.365, "c": 5.369, "beta": 116.57}, "sites": [["Cu", "4c", 0.1321, 0, 0.8676], ["Al", "4c", 0.1274, 0.5205, 0.3839], ["Se", "2a", 0, 0.2625, 0], ["S", "2b", 0, 0.7578, 0.5], ["S", "4c", 0.2501, 0.2652, 0.7413]], "relaxed_in": "r²SCAN", "starting_structure": "a calculated one from the Open Quantum Materials Database"}, "values": {"host_band_gap_eV": 2.85, "stable_charges": [0], "transition_levels": []}, "ground_state": {"method": "r²SCAN", "program": "our DFT code", "energy_above_hull_meV_per_atom": 5, "magnetic_order": "none"}, "notes_on_the_results": {"notes": ["Charges from +2 to −2 were calculated, in a supercell of 48 atoms whose images lie 10.0 Å apart. There, at one mean-value k-point, away from Γ, VASP relaxed 14 defect structures with PBEsol, and then, with r²SCAN, the best at each charge that the defect held. A relaxation stops, often at its first step in the second functional, once it is predicted to gain under 4 meV more in the first or 8 meV in the second, and that gain is counted. One that runs out of steps may have up to 50 meV left. The size correction (after Kumagai and Oba) uses a static permittivity of 8.1 to 8.4 by axis. Of two sites it is on the one that is lowest at a charge of 0, by 0.03 eV in PBEsol. Its other charges were started only there, and on another site its levels may differ.", "The defect is neutral at every Fermi level, with no level found in the gap. No positive state was found to be stable in the gap. No negative state was found to be stable in the gap.", "Counting from the valence-band top, the study from r²SCAN's energies, in the same gap, has no level in the gap.", "At a charge of 0, it has 2 Al at 2.38 Å and 2 Cu at 2.42 Å, where S had 2 Al at 2.27 Å and 2 Cu at 2.30 Å.", "HSE06 often makes so wide a gap too narrow, by a few tenths of an eV or, in the widest, by over 2 eV, so levels may lie further from one edge or both than is given, and one just inside the true gap may be missed."]}, "run_times": {"this_property": ["Our DFT code, r²SCAN single point (8 atoms, 60 k-points): 7 s on 4 vCPUs (AMD EPYC).", "Our DFT code, HSE06 single point with band energies (8 atoms, 60 k-points, bands at 2 k-points): 55 s on 16 vCPUs (AMD EPYC).", "Our DFT code, r²SCAN single point with band energies (8 atoms, 128 k-points, bands at 4 k-points): 12 s on 4 vCPUs (AMD EPYC).", "Our DFT code, r²SCAN DFPT Γ-point phonons, permittivity and Born charges with their ground state (8 atoms, 96 k-points, further k-points of its own for the field's response): 36 s on 16 vCPUs (AMD EPYC).", "pydefect, finite-size charge corrections, 14 runs: 2 to 3 s each on 4 vCPUs (AMD EPYC), summing to 31 s.", "Its runs, timed or not, include those on the perfect crystal, and the semilocal search for the defect's structures."]}}